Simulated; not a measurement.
{"formula": "Mo2Al13", "space_group": "P-1", "property": "relaxed structure and formation energy", "method": {"name": "r²SCAN", "program": "dft", "known_error": "On alloys and other crystals with few anions or none in our tests, it missed measured formation enthalpies by 0.05 eV per atom and volumes by 1.5% on average. Its competing phases and elements may have used any of our builds. Put on one zero, their energies agreed within 0.13 meV per atom in nine of ten, but about one magnetic run in fifty ended in another state."}, "notes": ["A learned potential took the relaxation's first steps, and DFT finished it. No distortion of lower symmetry was looked for, except any that an order of spins or orbitals brings, so the crystal may be unstable against one.", "The hull is built from a list of measured and predicted phases of these elements, in the same method. Most of those were relaxed by a learned potential and then loosely by DFT, which in a few left the potential's cell as it was.", "In our tests the cohesive energies of 22 transition metals missed by 0.4 eV per atom on average, and a compound carries its elements' errors in proportion.", "The states at the Fermi level are averaged over about 0.1 eV.", "A label such as Al1 counts that element's sites, in the structure's order.", "The formation energy is relative to bcc Mo and fcc Al.", "Our list of phases has no other structure of this formula, so none was compared."], "structure": {"cell": {"a": 5.372, "b": 7.089, "c": 7.207, "alpha": 118.79, "beta": 92.42, "gamma": 94.32}, "sites": [["Mo", "2i", 0.2441, 0.8281, 0.652], ["Al", "1a", 0, 0, 0], ["Al", "2i", 0.073, 0.8771, 0.3095], ["Al", "2i", 0.0816, 0.4879, 0.6798], ["Al", "2i", 0.2502, 0.4667, 0.0263], ["Al", "2i", 0.3327, 0.3449, 0.3405], ["Al", "2i", 0.435, 0.8348, 0.0204], ["Al", "2i", 0.433, 0.1936, 0.6331]], "relaxed_in": "r²SCAN", "before_relaxation": {"source": "a calculated one from the Alexandria database", "space_group": "P-1", "cell": {"a": 5.383, "b": 7.162, "c": 7.247, "alpha": 118.21, "beta": 92.62, "gamma": 94.48}, "sites": [["Mo", "2i", 0.2424, 0.8288, 0.6545], ["Al", "1a", 0, 0, 0], ["Al", "2i", 0.0701, 0.8769, 0.31], ["Al", "2i", 0.0827, 0.4857, 0.6775], ["Al", "2i", 0.2509, 0.466, 0.0265], ["Al", "2i", 0.3319, 0.341, 0.3396], ["Al", "2i", 0.4342, 0.8351, 0.0208], ["Al", "2i", 0.4362, 0.1926, 0.6321]]}}, "values": {"formation_energy_eV_per_atom": -0.095, "energy_above_hull_meV_per_atom": 118, "cohesive_energy_eV_per_atom": 3.96, "band_gap_eV": 0.0, "states_at_fermi_level_per_eV_per_atom": 0.24, "unenhanced_sommerfeld_coefficient_mJ_per_K2_per_mol_of_atoms": 0.56, "density_g_per_cm3": 3.77, "volume_Å3_per_atom": 15.93, "magnetic_order": "none", "dimensions_of_bonding": 3, "is_polar": false, "nearest_neighbours_Å": {"Al–Al": 2.55, "Mo–Al": 2.6}, "neighbours": {"Mo": "11 Al (10 at 2.60 to 2.80 and 1 at 3.15 Å)", "Al1": "2 Mo at 2.66 Å and 12 Al at 2.72 to 3.39 Å", "Al2 and Al6": "9 Al at 2.55 to 3.21 Å and 2 Mo at 2.71 to 2.80 Å", "Al3": "2 Mo at 2.60 and 2.77 Å and 10 Al at 2.63 to 3.31 Å [distorted anticuboctahedron]", "Al4": "11 Al at 2.70 to 2.90 Å", "Al5": "7 Al at 2.63 to 2.90 Å and 2 Mo at 2.67 and 3.15 Å", "Al7": "9 Al at 2.66 to 2.85 Å and 2 Mo at 2.70 and 2.78 Å"}, "lowest_mixture_of_other_formulas": [{"formula": "MoAl5", "space_group": "P6_322", "share_of_atoms": 0.8, "formation_energy_eV_per_atom": -0.266, "structure_is_from": "the Materials Project"}, {"formula": "Al", "share_of_atoms": 0.2}], "energy_above_that_mixture_meV_per_atom": 118}, "notes_on_the_results": {"notes": ["No lower state came from starting with parallel or opposed spins."]}, "run_times": {"relaxation_and_ground_state": ["The learned potential PET-MAD, first guess at the structure, which DFT may not use (15 atoms): 13 s on 4 vCPUs (Intel Xeon).", "r²SCAN single point, 6 runs (15 atoms): from 10 s (160 k-points, light settings) to 28 s (140 k-points, spin-polarised, light settings) on 4 vCPUs, summing to 2.0 min.", "r²SCAN single point, 5 runs: from 9 s (30 atoms, 70 k-points, spin-polarised, light settings) to 15 s (30 atoms, 80 k-points, spin-polarised, light settings) on 16 vCPUs, summing to 66 s.", "r²SCAN relaxation (15 atoms, 175 k-points, 7 steps): 3 s on one H100 GPU.", "r²SCAN single point with band energies (15 atoms, 210 k-points, bands at 466 k-points): 8 s on 16 vCPUs (AMD EPYC).", "Together these used 29 vCPU-minutes and 3 s of an H100."]}}